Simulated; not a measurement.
{"formula": "La4NiFe3O12", "space_group": "P-1", "property": "magnetic moments under pressure", "method": {"name": "r²SCAN+U (U = 2.4 eV on Ni and 2.5 eV on Fe), from cells of slightly less and more volume with the shape and atoms relaxed, at 0 K", "program": "dft", "known_error": "In our tests of r²SCAN on three strongly magnetic metals, the net moment's fall with pressure was within 12% of the measured one in two of them, but three times too small in YFe₂, and in 29 crystals whose d ln m/d ln V was 1 or more, another meta-GGA found no magnetic order in half, and typically differed by a factor of two in the rest."}, "notes": ["The remaining notes are on the crystal's structure and ground state.", "r²SCAN+U can choose the wrong magnetic order, or give one to a crystal that really has none."], "caution": "The crystal's structure or ground state is in some doubt; see the notes after the results.", "structure": {"cell": {"a": 5.538, "b": 5.537, "c": 7.856, "alpha": 89.98, "beta": 89.73, "gamma": 90.06}, "sites": [["La", "2i", 0.0065, 0.4695, 0.248], ["La", "2i", 0.4951, 0.9717, 0.2476], ["Ni", "1a", 0, 0, 0], ["Fe", "1b", 0, 0, 0.5], ["Fe", "1e", 0.5, 0.5, 0], ["Fe", "1h", 0.5, 0.5, 0.5], ["O", "2i", 0.0723, 0.9872, 0.75], ["O", "2i", 0.2139, 0.7141, 0.4608], ["O", "2i", 0.2295, 0.7186, 0.0383], ["O", "2i", 0.2852, 0.2131, 0.4601], ["O", "2i", 0.2821, 0.2274, 0.0392], ["O", "2i", 0.4249, 0.4861, 0.7487]], "relaxed_in": "r²SCAN+U (U = 2.4 eV on Ni and 2.5 eV on Fe)", "starting_structure": "a calculated one from the Materials Project"}, "values": {"log_moment_slope_with_log_volume": 0.14, "hydrostatic_bulk_modulus_GPa": 165}, "ground_state": {"method": "r²SCAN+U", "program": "dft", "energy_above_hull_meV_per_atom": 9, "magnetic_order": "ferrimagnetic"}, "notes_on_the_results": {"notes": ["With 2% less and more volume (steps of 0.02 in ln V), and the shape and atoms relaxed, in the same magnetic order, the pressure changes by +3.47 and −3.15 GPa, which is a bulk modulus of 165 GPa. Each 1% of volume changes a by 0.22%, b by 0.42% and c by 0.36%, and the angles too.", "The integral of the spin density's size, which is 0.75 μB per atom, changes by −0.27% when squeezed and by +0.29% when stretched, so d ln m/d ln V is 0.14. The net moment doesn't change.", "The remaining notes are on the crystal's structure and ground state.", "The ground state's Fermi level lies about 1.0 eV below a gap of about 0.9 eV, with 1 hole between them for every 20 atoms.", "The crystal comes out as a metal with its U, which suits insulators: a U favours moments, and an order of charges or orbitals that would open a gap can be missed."]}, "run_times": {"this_property": ["r²SCAN+U relaxation in a fixed cell, 9 runs (20 atoms, 378 k-points, spin-polarised): from 3.4 min (4 steps) to 7.3 min (5 steps) on 16 vCPUs (Intel Xeon), summing to 45 min."]}}